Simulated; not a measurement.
{"material": "amorphous Si₈₆La₁₄ oxynitride with 62% N", "family": "silicate glasses and oxynitrides", "design": {"base": "Si", "second": "La", "second_percent": 14, "third": null, "third_percent": 0, "fourth": null, "fourth_percent": 0, "nitrogen": 62}, "nominal_atomic_percent": {"La": 5.66, "N": 36.93, "O": 22.64, "Si": 34.77}, "method": "One cell of this glass, which learned potentials quenched from the melt and DFT then relaxed. One cell's values scatter about the glass's. Springs kept the hot anions from pairing. So fast a quench leaves more disorder than a real glass has, and the composition may really crystallise or unmix. VASP then calculated the cells in r²SCAN+rVV10 at one k-point, without spin. A cell counts as relaxed if no force is over 0.15 eV/Å. A learned potential proposes how the ions follow a strain or a field, and directions in which it slides are pinned. That can leave one cell's modulus a fifth too high. The moduli are Voigt's averages, an upper bound. Neighbours are counted within 1.32 times the cation's usual distance to its three nearest anions, and their means are over the cations. The mean bond length averages each kind of bond's median. The formation energy is from the elements' crystals and molecules, whose runs had their own cutoff and k-meshes, with no correction. The electrons' responses are plain r²SCAN's. The spectrum is of independent electrons on a finer mesh, with the empty bands raised by HSE06's shift. Tauc's line is fitted where α is 30,000 to 200,000 per cm, and no gap is given where it ends well below the cells' lowest transitions. The index is at 633 nm, from ε∞ in a finite field, with that spectrum's dispersion.", "check_against_measurements": {"summary": "Against measurements on dense films and bulk glasses of oxides and oxynitrides, this method's mean error, and its root-mean-square error in a change, were: density 1% low and 5% (45 cases); Young's modulus 18% low and 21% (29 cases); index 1% high and 3% (34 cases); dielectric constant κ 3% low and 37% (76 cases); Tauc gap 13% low and 23% (31 cases, and 1 with no value). Over amorphous materials of all sorts, they were 1% high and 2% for 50 bond lengths, and 1% high and 13% for 53 coordination numbers. No formation energy or thermal conductivity was compared.", "properties": {"density": {"bar": "met", "least_change_taken_as_resolved": "12%"}, "Young's modulus": {"bar": "missed, with an error in a change of 21% (23% among films), against a bar of 11% and 64% for predicting no change", "least_change_taken_as_resolved": "26%"}, "refractive index": {"bar": "missed, with an error in a change of 4.1% among films, against a bar of 3.5% and 19% for predicting no change", "least_change_taken_as_resolved": "7%"}, "dielectric constant κ": {"bar": "missed, with an error in a change of 37% (45% among films), against a bar of 15% and 90% for predicting no change", "least_change_taken_as_resolved": "45%"}, "Tauc gap": {"bar": "missed, with an error in a change of 23%, against a bar of 9% and 39% for predicting no change", "least_change_taken_as_resolved": "26%"}, "mean bond length": {"bar": "missed, with an error in a change of 2.7% among films, against a bar of 2% and 22% for predicting no change", "least_change_taken_as_resolved": "4%"}, "mean coordination number": {"bar": "missed, with an error in a change of 13% (15% among films), against a bar of 10% and 69% for predicting no change", "least_change_taken_as_resolved": "17%"}}}, "atoms_in_the_cell": {"La": 5, "N": 37, "O": 22, "Si": 35}, "density_g_per_cm3": 3.493, "youngs_modulus_gpa": 169.074, "mean_coordination": 4.375, "mean_bond_length_angstrom": 1.884, "formation_energy_ev_per_atom": -1.846, "static_dielectric_constant": 9.979, "refractive_index": 1.927, "tauc_gap_ev": 4.453, "bulk_modulus_gpa": 121.328, "shear_modulus_gpa": 66.683, "electronic_dielectric_constant": 3.623, "hse06_gap_between_levels_at_gamma_ev": 4.529, "failures": [], "structure_from_the_learned_potential": {"cubic_cell_side_angstrom": 10.653, "positions_angstrom": {"La": [[2.615, 6.618, 2.911], [9.052, 0.874, 9.684], [8.456, 4.783, 5.459], [2.016, 3.763, 0.059], [8.471, 8.905, 7.184]], "N": [[1.828, 6.568, 6.066], [1.275, 1.652, 5.68], [8.235, 7.965, 4.153], [4.188, 4.698, 3.38], [0.285, 7.579, 0.112], [3.904, 7.783, 4.8], [10.521, 2.925, 3.004], [9.32, 2.413, 5.818], [4.96, 5.944, 1.042], [6.992, 4.789, 10.266], [5.792, 1.25, 1.664], [0.579, 5.074, 9.276], [5.388, 4.124, 7.213], [1.441, 9.927, 1.299], [5.966, 7.037, 2.963], [3.18, 0.886, 7.723], [7.099, 9.659, 2.728], [3.912, 4.679, 9.483], [10.466, 8.26, 2.649], [8.007, 1.777, 3.351], [4.339, 6.395, 7.247], [7.325, 6.237, 7.585], [3.0, 7.598, 0.671], [8.018, 10.652, 5.456], [2.45, 8.677, 7.126], [5.389, 9.204, 0.64], [10.441, 8.351, 5.595], [5.975, 8.95, 5.156], [8.357, 2.688, 1.018], [6.242, 5.886, 5.222], [10.206, 5.846, 3.993], [2.051, 9.782, 9.623], [6.82, 4.208, 2.348], [7.536, 9.783, 9.253], [9.433, 5.347, 1.452], [4.773, 9.802, 8.552], [3.978, 2.519, 5.415]], "O": [[9.982, 0.271, 7.56], [6.8, 2.774, 5.287], [0.085, 7.604, 8.082], [0.161, 2.554, 8.098], [8.795, 4.165, 8.352], [0.786, 1.59, 10.516], [8.202, 7.62, 1.271], [2.463, 2.318, 3.291], [5.784, 1.397, 7.077], [0.517, 0.336, 3.588], [2.531, 4.233, 7.235], [8.961, 6.502, 9.572], [1.328, 4.958, 1.981], [0.034, 4.709, 6.636], [9.657, 0.388, 1.638], [5.378, 1.597, 9.58], [5.515, 7.521, 9.633], [4.434, 9.906, 3.041], [4.778, 3.383, 0.74], [1.964, 4.312, 4.689], [3.443, 10.543, 5.292], [3.245, 1.302, 0.409]], "Si": [[7.419, 9.541, 4.416], [9.314, 1.915, 2.274], [10.578, 6.624, 9.392], [1.743, 8.584, 0.226], [6.004, 9.141, 9.628], [5.671, 10.18, 1.993], [0.931, 7.893, 6.692], [10.488, 1.609, 6.723], [9.922, 7.579, 4.199], [8.063, 1.615, 5.072], [2.928, 1.258, 6.054], [6.951, 2.443, 2.206], [3.325, 3.489, 4.135], [5.905, 5.762, 6.841], [3.925, 4.814, 7.854], [5.652, 7.303, 4.634], [1.867, 0.427, 0.1], [4.398, 9.469, 4.607], [10.527, 4.738, 2.713], [7.995, 4.432, 1.028], [5.521, 5.361, 2.572], [9.781, 7.175, 1.327], [1.571, 4.937, 6.123], [0.147, 9.99, 2.349], [4.787, 1.808, 0.411], [5.471, 2.759, 6.228], [3.039, 9.822, 8.236], [4.852, 0.81, 8.241], [4.67, 7.565, 0.416], [3.303, 7.371, 6.371], [5.219, 4.749, 10.521], [10.424, 4.12, 8.169], [7.369, 7.958, 2.612], [7.881, 5.456, 8.943], [1.004, 1.874, 3.941]]}}, "structure_relaxed_by_dft": {"cubic_cell_side_angstrom": 10.659, "positions_angstrom": {"La": [[2.6, 6.6, 2.938], [9.045, 0.873, 9.69], [8.47, 4.775, 5.47], [2.03, 3.755, 0.048], [8.445, 8.885, 7.196]], "N": [[1.83, 6.586, 6.042], [1.272, 1.649, 5.686], [8.24, 7.978, 4.147], [4.186, 4.699, 3.388], [0.299, 7.564, 0.127], [3.911, 7.794, 4.789], [10.533, 2.918, 3.01], [9.309, 2.428, 5.849], [4.96, 5.938, 1.037], [6.994, 4.785, 10.255], [5.794, 1.259, 1.667], [0.582, 5.072, 9.285], [5.397, 4.145, 7.212], [1.429, 9.93, 1.305], [5.973, 7.043, 2.947], [3.181, 0.888, 7.731], [7.101, 9.672, 2.726], [3.903, 4.695, 9.475], [10.488, 8.254, 2.663], [8.019, 1.779, 3.36], [4.346, 6.413, 7.236], [7.341, 6.252, 7.576], [3.007, 7.606, 0.715], [8.03, 0.002, 5.46], [2.446, 8.685, 7.129], [5.391, 9.211, 0.64], [10.41, 8.33, 5.625], [5.981, 8.968, 5.146], [8.372, 2.681, 1.019], [6.259, 5.904, 5.216], [10.226, 5.844, 3.986], [2.056, 9.779, 9.638], [6.814, 4.203, 2.33], [7.525, 9.785, 9.238], [9.433, 5.335, 1.456], [4.773, 9.803, 8.552], [3.986, 2.519, 5.423]], "O": [[9.99, 0.277, 7.578], [6.8, 2.781, 5.286], [0.103, 7.606, 8.101], [0.181, 2.565, 8.096], [8.806, 4.177, 8.343], [0.782, 1.597, 10.531], [8.224, 7.63, 1.275], [2.474, 2.297, 3.299], [5.788, 1.412, 7.094], [0.511, 0.329, 3.6], [2.541, 4.257, 7.213], [8.969, 6.512, 9.579], [1.328, 4.949, 1.96], [0.04, 4.721, 6.631], [9.661, 0.375, 1.647], [5.37, 1.589, 9.597], [5.512, 7.516, 9.644], [4.444, 9.935, 3.05], [4.741, 3.389, 0.723], [1.958, 4.311, 4.672], [3.441, 10.548, 5.301], [3.237, 1.292, 0.42]], "Si": [[7.431, 9.557, 4.41], [9.327, 1.904, 2.277], [10.59, 6.623, 9.409], [1.749, 8.584, 0.244], [5.993, 9.139, 9.632], [5.675, 10.193, 1.99], [0.929, 7.901, 6.699], [10.494, 1.612, 6.731], [9.923, 7.573, 4.205], [8.067, 1.62, 5.079], [2.93, 1.262, 6.062], [6.964, 2.443, 2.213], [3.329, 3.48, 4.135], [5.914, 5.783, 6.833], [3.93, 4.833, 7.848], [5.662, 7.315, 4.618], [1.856, 0.421, 0.108], [4.403, 9.48, 4.611], [10.537, 4.723, 2.71], [7.997, 4.427, 1.017], [5.518, 5.358, 2.568], [9.798, 7.164, 1.344], [1.573, 4.953, 6.103], [0.144, 9.983, 2.362], [4.777, 1.809, 0.425], [5.477, 2.774, 6.238], [3.035, 9.83, 8.244], [4.853, 0.807, 8.249], [4.673, 7.562, 0.434], [3.308, 7.389, 6.364], [5.215, 4.754, 10.512], [10.438, 4.128, 8.168], [7.373, 7.974, 2.604], [7.887, 5.466, 8.939], [1.005, 1.866, 3.947]]}}, "run_times": ["melt and quench on the learned potential PET-MAD-S 1.6 (with VASP's single points, to correct its pressure), 6 runs (99 to 104 atoms): 4,531 to 8,458 s each on 4 vCPUs (AMD EPYC, Intel Xeon).", "r²SCAN+rVV10 relaxation in VASP, 6 runs (99 to 104 atoms): 213 to 1,697 s each on 16 vCPUs (AMD EPYC).", "r²SCAN response to a field in VASP, 4 runs (99 to 104 atoms): 827 to 1,804 s each on 16 vCPUs (AMD EPYC).", "r²SCAN+rVV10 force constants in VASP, 4 runs (99 to 104 atoms): 442 to 691 s each on 16 vCPUs (AMD EPYC, Intel Xeon).", "r²SCAN+rVV10 elastic constants in VASP, 6 runs (99 to 104 atoms): 800 to 1,397 s each on 16 vCPUs (AMD EPYC, Intel Xeon).", "HSE06 levels in VASP, 4 runs (99 to 104 atoms): 191 to 208 s each on 16 vCPUs (AMD EPYC, Intel Xeon).", "r²SCAN optical spectrum in VASP, 4 runs (99 to 104 atoms): 741 to 938 s each on 16 vCPUs (AMD EPYC)."]}